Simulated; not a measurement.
{"formula": "TiPd3Cu", "space_group": "Cmcm", "property": "Bader charges", "method": {"name": "r²SCAN, with Bader's analysis of the density", "program": "our DFT code", "known_error": "In our tests on over 100 crystals, our DFT code's and VASP's mean charges of an element differed by 0.01 e in the median, and by about 0.3 e at most, in perchlorates, where our DFT code's match a calculation with all the electrons."}, "notes": ["Sites are numbered by element in the order of the structure's list, and are given only where an element's atoms differ by 0.05 e or more.", "A Bader charge is not an oxidation state: in a salt it's usually smaller, and in an alloy it also counts how the atoms share the space.", "Our own script averages the atoms' charges, and gives any maximum of the density on a bond between two like atoms of a non-metal or metalloid to those atoms.", "Electrons between the atoms, as in an electride, count as an atom's unless the density has a maximum there."], "values": {"mean_charges_e": {"Ti": 1.57, "Pd": -0.51, "Cu": -0.04}, "charges_of_unlike_sites_e": {"Pd1": -0.41, "Pd2": -0.7, "Pd3": -0.43}, "mean_basin_volumes_Å3": {"Ti": 9.3, "Pd": 16.6, "Cu": 12.0}}, "structure": {"cell": {"a": 3.95, "b": 18.532, "c": 3.891}, "sites": [["Ti", "4c", 0, 0.1502, 0.25], ["Pd", "4c", 0, 0.5551, 0.25], ["Pd", "4c", 0, 0.7499, 0.25], ["Pd", "4c", 0, 0.9424, 0.25], ["Cu", "4c", 0, 0.3497, 0.25]], "relaxed_in": "r²SCAN", "starting_structure": "a calculated one from the Alexandria database"}, "ground_state": {"method": "r²SCAN", "program": "our DFT code", "energy_above_hull_meV_per_atom": 31, "magnetic_order": "none"}, "run_times": {"this_property": ["Our DFT code, r²SCAN single point with Bader charges (10 atoms, 640 k-points): 75 s on 4 vCPUs (Intel Xeon)."]}}